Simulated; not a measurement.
{"formula": "Hf3Ga3Al", "space_group": "Cmcm", "property": "optical response and colour of a metal", "method": {"name": "r²SCAN", "program": "dft", "known_error": "In our tests on 21 metals, its reflectance near 633 nm missed the measured one by 4 percentage points in the median, but by 19 to 28 in copper, TiN and AuAl₂, and in an earlier test by 38 in VN."}, "notes": ["The spectrum is that of independent particles, without local fields or spin–orbit coupling. The free electrons' damping isn't calculated, but taken as 0.1 eV. The transitions between bands are smeared by 0.1 eV, and their lifetimes, which would smooth peaks and dips, are left out.", "A reflectance is a flat surface's at normal incidence, and the colour is that of its mirror reflection in daylight. They and ε are means over polarisations. The film is free-standing and has that mean ε, and the sunlight is AM1.5G. The sphere is far smaller than the wavelength, and a value for a range is a mean over photon energy.", "The lowest plasmon is taken as the first energy at which ε₁ rises through zero with an ε₂ under 2, or under 5 if that zero is sharp. The strongest peak of energy loss can lie far higher. Over 8 eV ε₁ often grazes zero, so the plasmon can be many eV wide, and another zero could have counted. Its energy hasn't been tested against measurement."], "structure": {"cell": {"a": 3.889, "b": 9.935, "c": 13}, "sites": [["Hf", "4c", 0, 0.0152, 0.25], ["Hf", "8f", 0, 0.299, 0.1001], ["Ga", "4c", 0, 0.7447, 0.25], ["Ga", "8f", 0, 0.4101, 0.6038], ["Al", "4a", 0, 0, 0]], "relaxed_in": "r²SCAN", "starting_structure": "a calculated one from the Alexandria database"}, "values": {"unscreened_plasma_energy_of_free_electrons_eV": 3.59, "least_unscreened_plasma_energy_over_polarisations_eV": 3.45, "polarisation_of_plasmon_and_onset": "none, as they are those of the mean ε", "lowest_plasmon_eV": 16.59, "interband_onset_eV": null, "reflectance_percent": {"450 nm": 44, "550 nm": 47, "633 nm": 50, "650 nm": 50}, "permittivity_at_633_nm": {"ε1": 3.8, "ε2": 19}, "interband_ε2": {"0.5 eV": 53, "0.75 eV": 27, "1 eV": 20, "1.25 eV": 20, "1.5 eV": 19, "2 eV": 19, "3 eV": 13, "5 eV": 12}, "colour_CIELAB": {"L*": 74, "a*": 2, "b*": 4, "C*": 4}, "sunlight_absorbed_by_an_opaque_piece_percent": 48, "daylight_through_a_10_nm_film_percent": 28, "width_of_hyperbolic_range_eV": 0.0, "absorption_of_a_small_sphere_in_water_um2_per_um3": {"400 to 700 nm": 14, "700 to 1350 nm": 6.3}, "mean_interband_ε2_from_800_to_2500_nm": 25}, "ground_state": {"method": "r²SCAN", "program": "dft", "energy_above_hull_meV_per_atom": 22, "magnetic_order": "none"}, "notes_on_the_results": {"notes": ["The free electrons' plasma energy is 3.59 eV (3.7 along a, 3.4 along b and 3.6 along c). The mean ε₁ first rises through zero at 1.06 eV, but with an ε₂ of 20 that is too damped to count as a plasmon. The lowest zero that is sharp, or has little loss, is the plasmon at 16.59 eV.", "The mean ε₂ of the transitions between bands is already over 1 at 0.3 eV, the lowest energy that is looked at, so no onset is given. A clear window, in which it stays under 1 just above the plasmon, is looked for only where the plasmon lies under 5 eV.", "At 633 nm, depending on the polarisation, it reflects 47% along a, 48% along b and 54% along c, a contrast of 7 points.", "The absorption of a small sphere of it in water has no strong, clear peak between 0.5 and 5 eV, but rises to 36 μm² per μm³ by 5 eV. The sphere's plasmon needs ε₁ near −3.5 and a small ε₂.", "From 0.94 eV to 1.22 eV, ε₁ is negative for one polarisation and positive for another, and that is the widest of several such stretches. But to count as hyperbolic it has to be larger in size than ε₂ in both, and no such range is 0.05 eV wide. Within that stretch it comes nearest at 1.08 eV, where ε is 6.2 + 23i along a, −6.1 + 19i along b and 2.1 + 18i along c."]}, "run_times": {"this_property": ["r²SCAN single point with independent-particle optics (14 atoms, 288 k-points, 144-point k-mesh for the optics, 226 bands, k·p interpolation between the k-points): 5.0 min on 4 vCPUs (Intel Xeon)."]}}